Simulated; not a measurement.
{"formula": "AlSb", "space_group": "F-43m", "property": "a first look at the mean thermal expansion and, from orthorhombic up, each axis's", "method": {"name": "quasi-harmonic phonons in a learned potential, starting from the crystal as relaxed in r²SCAN+rVV10", "program": "the learned potential PET-MAD", "settings": {"potential": "PET-MAD"}, "run_in": "PET-MAD", "by_quantity": ["bulk modulus: PET-MAD, Reuss's bound at 300 K, on a structure that the potential relaxed and DFT didn't", "Grüneisen parameter, linear thermal expansion: PET-MAD, quasi-harmonic to first order, on a structure that the potential relaxed and DFT didn't, at 300 K", "heat capacity: PET-MAD, quasi-harmonic to first order, at constant pressure, on a structure that the potential relaxed and DFT didn't, at 300 K", "mean linear thermal expansion: PET-MAD, quasi-harmonic to first order, on a structure that the potential relaxed and DFT didn't"], "in_general": "The potential, not DFT, relaxes the crystal, whose phonons are calculated with it pulled and pushed. Grüneisen's relation gives the expansion, at the volume of 0 K. A potential's phonons can change erratically with strain. Which axis expands most is often wrong. The potential gives the forces and stresses. Our own scripts relax the crystal and take its compliance and force constants by finite differences, phonopy interpolates those, and the scripts sum over the modes.", "caveats": ["This first-order formula was chosen here over the full quasi-harmonic one because it matched measured expansions better, and this crystal may have been among those compared."]}, "values": {"mean_linear_thermal_expansion_at_300_K_by_a_learned_potential_in_10⁻⁶/K": 3.2, "mean_linear_thermal_expansion_from_300_to_1000_K_by_a_learned_potential_in_10⁻⁶/K": 3.8, "mean_Grüneisen_parameter_at_300_K_by_a_learned_potential": 0.37, "thermal_pressure_coefficient_at_300_K_by_a_learned_potential_in_MPa/K": 0.48, "Reuss_bulk_modulus_at_300_K_by_a_learned_potential_in_GPa": "50.3 (and 51.0 at 0 K without vibrations)", "heat_capacity_at_constant_pressure_at_300_K_by_a_learned_potential_in_J/(K·mol_of_atoms)": 22.9, "thermal_expansion_along_a_at_300_K_by_a_learned_potential_in_10⁻⁶/K": 3.2, "thermal_expansion_along_b_at_300_K_by_a_learned_potential_in_10⁻⁶/K": 3.2, "thermal_expansion_along_c_at_300_K_by_a_learned_potential_in_10⁻⁶/K": 3.2}, "structure": {"cell": {"a": 6.159}, "sites": [["Al", "4a", 0, 0, 0], ["Sb", "4c", 0.25, 0.25, 0.25]], "relaxed_in": "r²SCAN+rVV10", "starting_structure": "a measured one from the Crystallography Open Database"}, "notes_on_the_results": {"notes": ["Thermal expansion, quasi-harmonic to first order, in the learned potential PET-MAD, which learned r²SCAN. The potential itself relaxed the crystal, to 29.53 Å³ per atom, and every value here is for that structure, which DFT didn't relax. The phonons are on a dense mesh, with the crystal pulled and pushed a little. It leaves out electrons, spins, defects, melting and other changes of phase, and any anharmonicity beyond the modes' shift with strain.", "At 300 K the mean linear coefficient is 3.2 × 10⁻⁶/K. The mean coefficient is −0.3 at 100 K, 2.2 at 200 K, 3.5 at 400 K, 3.7 at 500 K, 3.9 at 700 K, 4.0 at 1000 K and 4.0 at 1300 K, and averages 3.8 from 300 to 1000 K. The modes and the stiffness are kept as at 0 K, so a real crystal's coefficient usually rises further when hot.", "At 300 K the coefficient is the mean Grüneisen parameter, 0.37, times the heat capacity, 1.28 J/(K cm³), over three times the bulk modulus, 50.4 GPa by Reuss's bound, all at the volume that zero-point motion gives at 0 K. The first two multiply to the thermal pressure coefficient, by which the pressure rises at fixed volume: 0.48 MPa/K.", "The lower half of the modes, at 85 cm⁻¹ on average and with 87% of their kinetic energy on Sb, have a Grüneisen parameter of −0.41, and add −1.8 × 10⁻⁶/K to the mean coefficient. For the upper half (296 cm⁻¹, 87% on Al) those are 1.28 and 5.0.", "Modes with a negative Grüneisen parameter, which stiffen as the crystal swells, take 3.1 × 10⁻⁶/K from the mean coefficient, which is 50% of what the rest adds. They lie at 63 cm⁻¹ on average, with 82% of their kinetic energy on Sb.", "Zero-point motion changes the static crystal's volume by +0.36%, and warming to 300 K by a further +0.09%. That takes the bulk modulus from the static crystal's 51.0 GPa to 50.3. The heat capacity at 300 K is 22.9 J/(K·mol of atoms) at constant volume, and 22.9 at constant pressure."]}, "run_times": {"this_calculation": ["The learned potential PET-MAD, relaxation (2 atoms): 14 s on 4 vCPUs (AMD EPYC).", "The learned potential PET-MAD, relaxation, and quasi-harmonic phonons in supercells (2-atom unit cell): 28 s on 4 vCPUs (AMD EPYC).", "Together these used 2.8 vCPU-minutes."]}}